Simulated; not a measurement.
{"material": "amorphous Hf₀.₆Ga₀.₄O₁.₃₁N₀.₃₃ on SiGe₃", "family": "amorphous insulators on silicon, germanium and other cubic channels", "design": {"channel": "SiGe3", "host": "Hf", "guest": "Ga", "share": 0.4, "nitrogen": 0.2}, "what": "one cell of amorphous Hf₀.₆Ga₀.₄O₁.₃₁N₀.₃₃", "formula": "Ga17Hf25N13O56", "method": "Quenched from the melt with the learned potential PET-MAD, which also gave the vibrations, and relaxed with its cell in r²SCAN (our DFT code). The gap with vibrations is from one snapshot, so its difference from the gap at rest is noisy. A gap is at Γ. It passes over one filled level for every 20 anions, and up to as many empty ones that are spread over fewer than ten atoms. The optical permittivity is from r²SCAN in VASP.", "check_against_measurements": {"summary": "This method failed its check, against internal photoemission from one group on 12 channels and photoemission from seven groups on silicon. Between channels, a change in the insulator's conduction edge over the channel's valence edge was 0.68 eV off (root mean square), where 0.5 was allowed and predicting no change gives 0.70. A change of insulator was 0.69 eV off for electrons, against 0.64, and 0.87 for holes, against 0.92. Without silica, both were about twice as far off as predicting no change. Against internal photoemission, the conduction edges of insulators other than silica lay 0.5 eV too low on silicon, on average, and 0.5 eV too high on germanium. Barriers for holes were 0.7 eV too high on average, and Al₂O₃'s and HfO₂'s on silicon 0.9 to 2.3 eV too high. Nine of the alloy channels weren't compared, SiGe among them. The channel's gap, which the barrier for electrons subtracts, is unchecked, as are the density, the permittivity and the bonds.", "properties": {}}, "caveats": ["By our own rule, a cell is partly crystallised if its cations' strongest Bragg peak is over half a perfect crystal's. Glassy ones have 0.15 to 0.4 of it, and some lie between.", "The hybrid's gaps of these glasses can miss those of real films by about 2 eV either way. Silica's is 9.9 eV against a measured 8.9 (Afanas'ev and Stesmans, 2000)."], "quench_ps": 15.0, "partly_crystallised": false, "density_g_cm3": 7.565, "optical_permittivity_zz": 4.187, "gap_ev": {"r2scan": 3.553, "hse06": 4.466, "dielectric_dependent_pbe0": 5.108, "dielectric_dependent_pbe0_with_vibrations": 5.015}, "cations": {"Ga": {"anions_around": 4.176, "median_bond_angstrom": 1.895}, "Hf": {"anions_around": 6.24, "median_bond_angstrom": 2.124}}, "largest_force_left_ev_angstrom": 0.023, "structure_from_learned_potential": {"lattice_angstrom": [[11.395, 0.0, 0.0], [0.0, 11.395, 0.0], [0.0, 0.0, 11.395]], "sites_fractional": [["Ga", 0.5979, 0.3241, 0.4019], ["O", 0.0226, 0.0462, 0.8695], ["Hf", 0.0206, 0.6278, 0.5583], ["O", 0.6997, 0.2045, 0.1444], ["Hf", 0.3462, 0.3541, 0.3563], ["Ga", 0.5302, 0.1081, 0.7826], ["Ga", 0.7063, 0.2534, 0.8708], ["O", 0.2877, 0.9415, 0.4939], ["O", 0.4882, 0.2639, 0.2926], ["N", 0.0312, 0.9264, 0.1023], ["O", 0.2921, 0.0966, 0.6712], ["Hf", 0.198, 0.0965, 0.5243], ["Hf", 0.7374, 0.9241, 0.8719], ["O", 0.0577, 0.4627, 0.4984], ["O", 0.3134, 0.9157, 0.0179], ["N", 0.5727, 0.5807, 0.5923], ["O", 0.2868, 0.4844, 0.4721], ["Hf", 0.8385, 0.2609, 0.2374], ["O", 0.6871, 0.389, 0.5388], ["Ga", 0.102, 0.4461, 0.8362], ["O", 0.1798, 0.3796, 0.2575], ["N", 0.1079, 0.2922, 0.7467], ["Ga", 0.5731, 0.7077, 0.7044], ["Hf", 0.5591, 0.3336, 0.1392], ["O", 0.3449, 0.7017, 0.3577], ["O", 0.7846, 0.5699, 0.8252], ["O", 0.0784, 0.0237, 0.3835], ["O", 0.3491, 0.5468, 0.6787], ["O", 0.7892, 0.5876, 0.0641], ["O", 0.8401, 0.0839, 0.2984], ["Hf", 0.1657, 0.7538, 0.0865], ["Hf", 0.4501, 0.8132, 0.9534], ["O", 0.6458, 0.0965, 0.9035], ["O", 0.5758, 0.6777, 0.3034], ["O", 0.4673, 0.3331, 0.5023], ["Ga", 0.7055, 0.9501, 0.6284], ["Ga", 0.6923, 0.0375, 0.362], ["O", 0.6048, 0.8957, 0.0018], ["Hf", 0.0431, 0.8689, 0.823], ["N", 0.2725, 0.4225, 0.9029], ["N", 0.5948, 0.9743, 0.2525], ["O", 0.9938, 0.7657, 0.6917], ["Hf", 0.9669, 0.1728, 0.7468], ["Ga", 0.7244, 0.554, 0.5266], ["O", 0.4292, 0.7652, 0.632], ["O", 0.3488, 0.6795, 0.8769], ["Ga", 0.9588, 0.0533, 0.0266], ["Hf", 0.8876, 0.807, 0.0862], ["Hf", 0.6619, 0.5438, 0.9373], ["Hf", 0.4024, 0.6151, 0.504], ["O", 0.6778, 0.1837, 0.4405], ["Ga", 0.9398, 0.3176, 0.0028], ["N", 0.6161, 0.251, 0.7259], ["O", 0.8936, 0.4041, 0.1536], ["Hf", 0.6308, 0.0525, 0.092], ["Hf", 0.208, 0.4139, 0.6112], ["Ga", 0.1228, 0.9889, 0.2269], ["O", 0.1989, 0.8402, 0.2412], ["Hf", 0.2062, 0.8025, 0.4128], ["O", 0.26, 0.6004, 0.1172], ["O", 0.8716, 0.2046, 0.5953], ["O", 0.5297, 0.4694, 0.8264], ["O", 0.6517, 0.3617, 0.9811], ["O", 0.9547, 0.2575, 0.3754], ["N", 0.0478, 0.4416, 0.9905], ["O", 0.3992, 0.1409, 0.8749], ["O", 0.5734, 0.69, 0.8772], ["N", 0.2143, 0.2664, 0.4714], ["O", 0.5696, 0.5265, 0.1183], ["N", 0.8683, 0.2574, 0.871], ["O", 0.462, 0.9247, 0.8174], ["O", 0.0443, 0.0704, 0.6026], ["O", 0.6854, 0.3861, 0.2705], ["Hf", 0.9268, 0.0932, 0.4564], ["N", 0.8791, 0.813, 0.9007], ["O", 0.1333, 0.7486, 0.9063], ["Hf", 0.422, 0.6015, 0.21], ["Hf", 0.7125, 0.5864, 0.2357], ["O", 0.2239, 0.2289, 0.0075], ["O", 0.4862, 0.1594, 0.0876], ["O", 0.3847, 0.4055, 0.155], ["Hf", 0.5225, 0.4017, 0.657], ["O", 0.7918, 0.5691, 0.383], ["O", 0.7515, 0.7678, 0.1935], ["O", 0.8048, 0.9916, 0.0368], ["O", 0.9565, 0.1925, 0.108], ["O", 0.8062, 0.0249, 0.7425], ["O", 0.5517, 0.0196, 0.6372], ["O", 0.3554, 0.3309, 0.695], ["Ga", 0.3824, 0.5228, 0.8462], ["Hf", 0.3742, 0.9359, 0.6655], ["O", 0.2248, 0.6928, 0.5568], ["N", 0.0099, 0.6835, 0.1253], ["Hf", 0.3283, 0.0896, 0.0547], ["N", 0.7032, 0.8098, 0.715], ["Ga", 0.7163, 0.2353, 0.5954], ["O", 0.4678, 0.7544, 0.1241], ["Ga", 0.0892, 0.3453, 0.3893], ["Ga", 0.949, 0.5434, 0.0771], ["Hf", 0.2337, 0.692, 0.7374], ["Ga", 0.5927, 0.8167, 0.2199], ["N", 0.1153, 0.5515, 0.7123], ["O", 0.0446, 0.7429, 0.4319], ["O", 0.4575, 0.5016, 0.353], ["O", 0.7816, 0.9784, 0.4898], ["Ga", 0.8374, 0.7054, 0.7517], ["O", 0.245, 0.0879, 0.2036], ["O", 0.8518, 0.6144, 0.6062], ["Hf", 0.2719, 0.2503, 0.8246], ["Hf", 0.2224, 0.4057, 0.0782], ["O", 0.2163, 0.8709, 0.7325]]}, "structure_after_r2scan": {"lattice_angstrom": [[11.434, -0.194, 0.133], [-0.194, 11.388, -0.262], [0.133, -0.262, 11.349]], "sites_fractional": [["Ga", 0.5966, 0.3247, 0.3999], ["O", 0.0217, 0.0493, 0.8711], ["Hf", 0.0252, 0.6231, 0.5613], ["O", 0.7022, 0.2111, 0.1415], ["Hf", 0.3456, 0.3498, 0.3539], ["Ga", 0.5346, 0.1082, 0.7818], ["Ga", 0.7088, 0.2559, 0.867], ["O", 0.2838, 0.9364, 0.4954], ["O", 0.4872, 0.2623, 0.2888], ["N", 0.0337, 0.9316, 0.0999], ["O", 0.2906, 0.0968, 0.6723], ["Hf", 0.1966, 0.0923, 0.5255], ["Hf", 0.7439, 0.9278, 0.8718], ["O", 0.0604, 0.4569, 0.5039], ["O", 0.3137, 0.9142, 0.0213], ["N", 0.5704, 0.5778, 0.5922], ["O", 0.2877, 0.4797, 0.4754], ["Hf", 0.8354, 0.2649, 0.2451], ["O", 0.6906, 0.3914, 0.5385], ["Ga", 0.1022, 0.4409, 0.8415], ["O", 0.1826, 0.3757, 0.2594], ["N", 0.1094, 0.2877, 0.745], ["Ga", 0.5715, 0.7088, 0.7039], ["Hf", 0.5593, 0.3354, 0.1378], ["O", 0.3421, 0.6941, 0.3579], ["O", 0.7769, 0.571, 0.8225], ["O", 0.0795, 0.0233, 0.381], ["O", 0.3456, 0.5518, 0.6828], ["O", 0.7912, 0.5876, 0.0646], ["O", 0.8401, 0.0826, 0.2934], ["Hf", 0.174, 0.7467, 0.0833], ["Hf", 0.4509, 0.8148, 0.9525], ["O", 0.6487, 0.0983, 0.9001], ["O", 0.5717, 0.6851, 0.3048], ["O", 0.4667, 0.3352, 0.4998], ["Ga", 0.7077, 0.9481, 0.6277], ["Ga", 0.6927, 0.0373, 0.3594], ["O", 0.6061, 0.8987, 0.9964], ["Hf", 0.0491, 0.8709, 0.8275], ["N", 0.2697, 0.4207, 0.9025], ["N", 0.5917, 0.9781, 0.2492], ["O", 0.0022, 0.7659, 0.6928], ["Hf", 0.9633, 0.168, 0.7467], ["Ga", 0.7243, 0.5566, 0.5276], ["O", 0.4332, 0.7672, 0.6274], ["O", 0.3403, 0.6803, 0.8863], ["Ga", 0.9626, 0.0572, 0.0329], ["Hf", 0.8903, 0.8079, 0.0848], ["Hf", 0.657, 0.5458, 0.9379], ["Hf", 0.4035, 0.6131, 0.5046], ["O", 0.6838, 0.1911, 0.4303], ["Ga", 0.934, 0.3194, 0.0092], ["N", 0.6196, 0.2523, 0.7225], ["O", 0.89, 0.409, 0.164], ["Hf", 0.6316, 0.056, 0.0922], ["Hf", 0.2079, 0.4113, 0.6162], ["Ga", 0.1304, 0.987, 0.2253], ["O", 0.2, 0.8393, 0.2405], ["Hf", 0.2068, 0.7925, 0.4109], ["O", 0.2582, 0.5956, 0.1193], ["O", 0.8728, 0.2027, 0.5955], ["O", 0.5241, 0.4673, 0.829], ["O", 0.6493, 0.3643, 0.978], ["O", 0.9542, 0.2567, 0.3775], ["N", 0.0482, 0.4404, 0.9982], ["O", 0.4015, 0.1448, 0.871], ["O", 0.5675, 0.6882, 0.8753], ["N", 0.2128, 0.2609, 0.4705], ["O", 0.5705, 0.5287, 0.1194], ["N", 0.8691, 0.2611, 0.8717], ["O", 0.457, 0.9226, 0.8175], ["O", 0.0404, 0.0672, 0.5993], ["O", 0.6803, 0.394, 0.2719], ["Hf", 0.9282, 0.0927, 0.4507], ["N", 0.8789, 0.8124, 0.8993], ["O", 0.1296, 0.7482, 0.9069], ["Hf", 0.4203, 0.5995, 0.2102], ["Hf", 0.7097, 0.5934, 0.2365], ["O", 0.2225, 0.2241, 0.0036], ["O", 0.488, 0.1572, 0.0839], ["O", 0.3848, 0.4016, 0.1507], ["Hf", 0.5242, 0.3978, 0.6585], ["O", 0.7868, 0.5823, 0.3828], ["O", 0.749, 0.7746, 0.1909], ["O", 0.8063, 0.9973, 0.0364], ["O", 0.9548, 0.1999, 0.1124], ["O", 0.8127, 0.0249, 0.7403], ["O", 0.5543, 0.015, 0.6371], ["O", 0.3559, 0.3327, 0.6945], ["Ga", 0.3791, 0.525, 0.8473], ["Hf", 0.3729, 0.9348, 0.665], ["O", 0.2212, 0.6926, 0.5615], ["N", 0.0113, 0.6902, 0.1254], ["Hf", 0.3289, 0.0915, 0.0494], ["N", 0.7051, 0.8102, 0.7137], ["Ga", 0.722, 0.2415, 0.5896], ["O", 0.4667, 0.7518, 0.1218], ["Ga", 0.0927, 0.3399, 0.3913], ["Ga", 0.949, 0.5448, 0.0854], ["Hf", 0.2289, 0.6891, 0.7435], ["Ga", 0.5897, 0.8192, 0.2179], ["N", 0.1124, 0.547, 0.7196], ["O", 0.0477, 0.7255, 0.4271], ["O", 0.4568, 0.5019, 0.3498], ["O", 0.7775, 0.9806, 0.4853], ["Ga", 0.8374, 0.7063, 0.7533], ["O", 0.2498, 0.0941, 0.2028], ["O", 0.8544, 0.6124, 0.6076], ["Hf", 0.2709, 0.2443, 0.8195], ["Hf", 0.2205, 0.4004, 0.0781], ["O", 0.2189, 0.8722, 0.7399]]}, "run_times": ["r²SCAN and HSE06 on the channel's crystal in our DFT code (8 atoms): 227 s on 16 vCPUs (AMD EPYC).", "melt, quench and vibrations of the glass with PET-MAD, 6 runs (111 atoms): 2,566 to 2,817 s each on 4 vCPUs (AMD EPYC).", "r²SCAN relaxation of the glass in our DFT code, 6 runs (111 atoms): 269 to 563 s each on 16 vCPUs (Intel Xeon).", "levels of the glass in our DFT code, once with HSE06 and twice with dielectric-dependent PBE0, 6 runs (111 atoms): 562 to 1,971 s each on 16 vCPUs (AMD EPYC, Intel Xeon).", "melt and quench of the insulator on the channel with PET-MAD, 10 runs (234 atoms): 427 to 1,447 s each on 16 vCPUs (AMD EPYC, Intel Xeon).", "r²SCAN relaxation of the stack in our DFT code, 10 runs (234 atoms): 236 to 748 s each on 16 vCPUs (AMD EPYC, Intel Xeon)."]}